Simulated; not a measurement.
{"film": "RuAl", "face": "RuAl(110)", "precursor": "Ru(C6H6)(chd)", "co_reactants": ["Al(C2H5)3"], "abbreviations": {"chd": "1,3-cyclohexadiene, C6H8", "C6H6": "benzene, C6H6"}, "about": "A calculated cycle of thermal atomic layer deposition (ALD), in growth on one face of the film itself, so it says nothing of nucleation on another material. Its values are calculated, and use a measurement only where they say so. The precursor and the process may never have been tried, and volatility wasn't calculated. * marks an adsorbed species, (g) a gas and (s) a solid. Formulas show which atoms are joined, and no multiple bonds.", "caveat": "In rev-vdW-DF2's tests of this slab with Cl, CO and an adatom, a finer k-mesh than the energies' moved an energy of adsorption by up to 0.007 eV (0.4%), a wider cell (where the site was the same) by 0.01 eV (0.6%), and more held layers by 0.05 eV (2.7%), where the percentages are of those energies' mean size. The clean slab has no moment in rev-vdW-DF2, but r²SCAN+rVV10 has a magnetic state that is 1 meV an atom lower, which isn't used.", "series": ["Thermal ALD on RuAl(110) with Al(C2H5)3, in which the metal's precursor changes", "Thermal ALD on RuAl(110) from Ru(C6H6)(chd), in which the co-reactant changes", "Thermal ALD from Ru(C6H6)(chd) and Al(C2H5)3, in which the film or its face changes"], "conditions": "Ru(C6H6)(chd) at 10 Pa for 2 s, then Al(C2H5)3 at 100 Pa for 10 s, each followed by 5 s in vacuum. Single Al(C2H5)3 units are in equilibrium with larger molecules, which are taken to land as such units with no barrier.", "method": {"slab": "The slab was cut from the crystal at rev-vdW-DF2's lattice (a = 2.993 Å), and is 6.3 Å thick, with its lowest 50% of atoms held and Al and Ru outermost. In rev-vdW-DF2 its surface energy is 42% above that of the lowest face that was tried, (100), at chemical potentials midway between those of the film's equilibria with its two neighbouring solids.", "dft": "Plane-wave PAW DFT in our DFT code. Each adsorbed fragment and each step was calculated alone on a slab about 11 to 14 Å wide. Learned potentials proposed poses and paths, and rev-vdW-DF2 gave the structures and the adsorbates' harmonic vibrations. r²SCAN+rVV10, optB88-vdW and RPBE are single points on those. optB88-vdW is close kin to rev-vdW-DF2, so their agreement shows little. RPBE has no dispersion, and can leave a molecule unbound on those structures, which acts as a false barrier to its landing, so its kinetics means little for bulky precursors.", "network": "The steps were listed by rule: the loss of each ligand, the scissions of small fragments, chosen transfers of H and of ligands, and the ways to volatile products. A step outside that list may be faster. A metal complex or silane that any of our cycles doses is taken only in the pose in which it lands, even where a step makes it on the face. Some have a form that is lower by 0.2 to about 2 eV, so such a step can be far too slow. A larger ligand breaks down only by the one or two routes that a rough search with the learned potential PET-MAD found easiest, and takes H in one order. That choice matters: for one Ru precursor, adding other cycles' carbon fragments cut the growth 7 to 600 times, and the precursor's own deposition thousands of times. The co-reactant by itself runs on all this cycle's steps, which depend on the precursor's ligands, so its own deposit, and whether growth counts as self-limited, can differ greatly between cycles on one face.", "rates": "Harmonic transition-state theory, on the adsorbates' own modes less a saddle's lowest, with those under 50 cm⁻¹ raised to that, and ideal gases with their full entropy. There's no tunnelling, and equivalent paths count once. Diffusion and a molecule's landing in its adsorbed state are assumed to have no barrier. An atom joins or leaves a solid, with no barrier, as a bare adatom. On a flat face a lone one usually lies well above the solid, so the last ligand may leave more easily at a real step or island. A metal atom can also do so with one of the face's O, as at a kink, and in a further run with one halogen. Either can give etching, which may or may not be real. Where DFT's layers of a compound film's own elements, or of Al or Zn, gather into islands, atoms also pass straight between those and the solids, which can speed etching as well as growth, though a step's values are a lone adatom's. Other atoms first have to leave theirs.", "simulation": "Our own mean-field rate equations, with 15 sites a nm² and nothing fitted to measurements, ran from the clean face for up to 100 cycles. Residues can go on building up for thousands, so even a growth that isn't marked as still changing may later fall, or stop. By-products never return, one with a metal, Si or B but no C or H leaves no faster than its vapour pressure in that functional allows (where it isn't also a reactant, and the calculated solids and 100 Pa of O2 can make it up; RPBE's is often many powers of ten above the others', and can give false etching), and the face keeps its structure. In a cycle, residues stay on top and block the face, and a solid that their chemical potentials favour is only noted. The precursor was also run by itself, on the steps that all its cycles on this face share, and once more with its metal's carbides, nitrides, oxides and phosphides free to grow and one atomic layer of the film within reach. Any carbon of its own can also become graphite, with no barrier, in a third such run, and in no other. In those three its own O, and its N except on a nitride, are crowded as its other fragments are. No other solid has a surface of its own, so the model can miss the growth of an oxide that ends a real window. The cycles ended sooner only where they repeated exactly, or were very slow to integrate. Any others are marked as still changing if their deposit varied by over 5% plus 0.005 atoms a nm² in the last 30, unless they swing. A swing's mean can depend on the time steps. The metal and each calculated compound of the film's two elements can grow, with no barrier to nucleation or to mixing, though a bare metal atom reaches a compound only through its pure solid, and one atomic layer of the earlier film can react in each cycle, or in the whole of a reactant's run by itself. Many windows rest on that depth. Bare foreign adatoms that are under 1e-20 a site name no solid, unless the face also holds islands of them, or bare carbon chains.", "crowding": "A fragment's binding weakens as in DFT's layers of it, or of one with the same two or more atoms other than H, and steeply beyond the densest, which a small cell can make too sharp for a large ligand. Any other, and NH3, is raised by the layer's spreading pressure times its van der Waals footprint, and if it's volatile by at most its binding. Any attraction in DFT's layers is left out, unless single atoms gather into islands. A gas with a calculated vapour pressure counts as volatile above 1e-4 Pa, a sharp switch that can itself start or stop the growth. Only this cycle's own layers lend their curves, so another cycle on this face may crowd the same fragment differently. A molecule that may lie on top of the layer takes almost no room, so one that evaporates slowly can pile up past a layer. A metal complex's saddle is raised as its reactants are, and any other by the mean of its two sides. There are no hydrogen bonds between unlike species, so NH3 and H2O are hindered too much. In 5678 of our rev-vdW-DF2 calculations of a fragment or a saddle in a layer of another, made after this rule was chosen, the mean rise was 0.52 eV, and 0.80 eV by this rule, whose mean error was 0.50 eV (77% of the rises' mean size). 40% of those layers were of O, CO, Cl or F, and 75% on pure metals. A full layer can jam, since a step's products need their whole size in it, which can give a false lack of growth. Growth can be very sensitive to those sizes: making one residue 7% smaller cut one cycle's a hundredfold, and giving fragments that differ only in H their own sizes, in place of one, moved some onsets by over 200 K, in several functionals alike. The model also assumes that H crowds only H, that bare metal atoms crowd only each other, that a co-reactant's own O, N, halogen, Si, B, Al or Zn species crowd only each other (but for O beside a halide or oxide precursor), and that all the rest crowd each other. In DFT's layers those groups do crowd each other. The assumption stands in for a real layer's defects and for reactions on top of it, so the groups' amounts can add up to more than a real face holds. One further run has a single group. Where a layer was calculated in two cells, and its lone fragment binds more strongly in the wider one than in the narrower, that gain is left out, as is any smaller repulsion."}, "checks_against_measurements": ["This model missed our pass mark against published processes (70% of each outcome right, and temperatures within 50 K, better than guessing their median and 75% in order). So did an earlier version, whose cases guided its changes. It ran at its own doses, on flat faces, and is fitted to no case, but wasn't built blind to any. Growth counted, self-limited or not, at any temperature that the paper tried, unless one foreign solid stayed favoured. The figures are rev-vdW-DF2's. Its new cases are too few for a pass. Of 6 processes that grew the metal, it grew it in 3, but all of those are just old cases with one more dose. In 6 that grew an oxide or a nitride, it grew no metal, but nothing else either. For 7 precursors, its temperatures of decomposition were a mean 219 K from the published ones (42% of the absolute temperature; +162 K with its sign), or 120 K (23%; +40 K) if their carbon can become graphite, against 85 K for guessing their median. Many of the published ones are only upper bounds, and one is disputed. On the old cases, which are no test of the changes, it grew the metal in 19 of the 24 that did (RPBE in 4, and rev-vdW-DF2 in 2 if every adsorbate crowds every other), and wrongly in 3 of the 11 that didn't. It was off by 78 K (16%; +58 K) in 18 lowest reported temperatures of growth, against 47 K for guessing, and by 267 K (50%; +255 K) in 8 of decomposition, or 126 K (24%; +37 K) with graphite, against 86 K. Temperatures outside 50 to 650 °C count as those ends, and without graphite 9 of the 15 precursors didn't decompose below 650 °C. Most of the processes that grew the metal burn the ligands of Ru, Rh or Ir, and none confirms the model's growth from a chloride, or of a silicide or an aluminide.", "The model also missed our pass mark on published processes for Co, Cu, Ni, Pt, W and four nitrides, with no silicide or aluminide among them. They were listed beforehand, but the model was then changed after runs on closely related cycles, and a few weren't calculated. In rev-vdW-DF2 it grew the metal in 13 of 15 that did (7 if every adsorbate crowds every other, and 4 in RPBE), though two of those were only a Cu precursor's own decomposition. The count stayed at 13 until more of nitrogen's steps were added, which made it 14, but that came after these results had been seen, so the gain is no test. It grew the metal in just 2 of 12 more that had been set aside as poorer tests. It grew a conducting nitride in 2 of 10 that did, and only from 450 °C. Of 28 that gave an oxide, another nitride or nothing, it wrongly grew the conductor in 11 (4 with that crowding), and nothing in 14. With O₂ or O₃ as the only co-reactant, all 12 processes of Co, Cu, Ni and W really gave oxides, but it gave the metal in 7. It was off by a mean 122 K (23% of the absolute temperature; +89 K with its sign) in 11 lowest reported temperatures of growth, most of all on the nitrides, against 79 K for guessing their median. In 11 temperatures of decomposition, many only bounds and none on Cu or Ni, it was off by 264 K (51%; +264 K), or 135 K (26%; +84 K) with graphite, against 66 K. Those figures count as 650 °C the 2 that didn't grow below that, and the 7 that didn't decompose (1 with graphite).", "Against the tabulated enthalpies of 26 whole reactions of 12 precursors (halides, carbonyls and RuO₄), for each molecule of precursor, the mean absolute error was 1.57 eV (47% of the mean size) in rev-vdW-DF2, 1.59 (47%) in r²SCAN+rVV10, 1.94 (57%) in optB88-vdW and 1.76 (52%) in RPBE. Every one was too far uphill in every method, so the methods' spread doesn't show this error. VASP repeated three of them in all but RPBE, and was a further 0.05 to 0.36 eV uphill (2% to 13% of the error). In rev-vdW-DF2, 93 differences between them of over 0.3 eV (5.1 on average) were 15% off, and 95% had the right sign. So rev-vdW-DF2 missed our pass mark (0.5 eV and 15%). For 3 that burn two precursors' ligands, the mean absolute error was 5.53 eV (8.9% of the mean size) in rev-vdW-DF2, 4.46 (7.1%) in r²SCAN+rVV10, 5.67 (9.1%) in optB88-vdW and 4.88 (7.8%) in RPBE. So rev-vdW-DF2 missed our pass mark (the same).", "Against 15 barriers of small molecules on Ru, Rh, Ir and NiAl, derived from measurements (three are those of functionals that match molecular beams, one of them RPBE), the mean absolute error was 0.41 eV (46% of the mean size) in rev-vdW-DF2, 0.50 (55%) in r²SCAN+rVV10, 0.35 (39%) in optB88-vdW and 0.16 (18%) in RPBE. On average rev-vdW-DF2 put the 7 from the gas 0.56 eV (77%) too low, the 5 splittings on the surface 0.29 eV (31%) too low and the 3 recombinations 0.28 eV (22%) too high. In rev-vdW-DF2, 29 differences between them of over 0.2 eV (0.87 on average) were 58% off, and 86% had the right sign. So rev-vdW-DF2 missed our pass mark (0.2 eV and 25%, with differences under 50% off and 85% right in sign). RPBE met it. Trends between faces are barely tested. No measured case had a halogen, a precursor or a large ligand, or was on Mo or a silicide.", "Against 9 binding energies of H, O and small molecules on Ru, Rh and Ir, derived from measurements, the mean absolute error was 0.33 eV (29% of the mean size) in rev-vdW-DF2, 0.49 (43%) in r²SCAN+rVV10, 0.33 (29%) in optB88-vdW and 0.29 (25%) in RPBE. In rev-vdW-DF2, all of them were too strong. RPBE's error is mostly that of NH₃ and two alkanes, which it binds too weakly or not at all. In rev-vdW-DF2, 7 differences between them of over 0.2 eV (0.61 on average) were 25% off, and 100% had the right sign. So rev-vdW-DF2 missed our pass mark (0.2 eV and 25%, with differences under 50% off and 85% right in sign). Trends between faces are barely tested. No measured case had a halogen, a precursor or a large ligand, or was on Mo or a compound."], "this_network": {"fragments": 53, "steps": {"with a saddle": 64, "with no saddle on their lowest proposed path": 1, "with an estimated top": 3}, "layers": 11}, "how_steps_are_given": "Each functional's list is the reaction energy and the barrier (electronic, in eV), and log10 of the rate constant per second at 200, 300 and 400 °C. All are for the bare face, and count from reactants that lie apart, so crowding changes them. A rate is the constant times each reactant's coverage, and a landing's is for one site at its dose's pressure. The bonds and the prefactor are rev-vdW-DF2's, and the prefactor goes with the electronic barrier at 300 °C. The lists of fastest steps rank only scissions, chosen transfers and desorption, and not additions or most other reverse steps, which may be faster.", "cycle": {"simulation": "rev-vdW-DF2's at 400 °C", "outcome": "no growth of RuAl, with solid C favoured", "route": "A closed route for one unit of film, which doesn't run at any useful rate. It's pieced together from the commonest steps in any of that simulation's cycles, with a preference for taking up a co-reactant and for ordinary by-products.", "net": {"reaction": "Ru(C6H6)(chd)(g) + Al(C2H5)3(g) → RuAl(s) + 2 C6H6(g) + 3 C2H4(g) + 5/2 H2(g)", "electronic energy, and free energy at 200, 300 and 400 °C with each gas at 1 bar, in eV": {"rev-vdW-DF2": [0.36, -3.69, -4.4, -5.11], "r²SCAN+rVV10": [0.69, -3.37, -4.08, -4.78], "optB88-vdW": [0.28, -3.78, -4.49, -5.19], "RPBE": [-0.28, -4.34, -5.05, -5.75]}, "agreement": "The functionals agree on the sign at 300 °C, where they differ by up to 0.97 eV, or 22% of its mean size.", "by_other_methods": {"about": "Enthalpy at 298 K, partly from measurement. The gases and the solid's free atoms are in each method, in Gaussians, with rev-vdW-DF2's vibrations. The atoms condense by their elements' measured enthalpies of sublimation (CRC Handbook, 2000), and a compound forms from its elements in rev-vdW-DF2. It has no spin–orbit coupling, whose lowering of a heavy atom would put deposition further downhill. No rate or simulation uses it. Against the tabulated enthalpies of 12 reductions of gaseous halides and oxides by H₂, the mean absolute error was 0.46 eV (20% of the mean size) in ωB97M-V, 0.55 (23%) in ωB97M(2) and 0.35 (15%) in CCSD(T). So ωB97M-V missed our pass mark (0.5 eV and 15%). On the 26 reactions by which the slabs' methods were checked, the mean absolute error was 0.72 eV (21% of the mean size) in ωB97M-V, 0.85 (25%) in ωB97M(2) and 0.32 (9.4%) in CCSD(T). On the 3 that burn ligands, the mean absolute error was 1.68 eV (2.7% of the mean size) in ωB97M-V, 1.68 (2.7%) in ωB97M(2) and 0.32 (2.1%) in CCSD(T) (on the 1 that gave a value). No scored case had Rh or Ir.", "enthalpy_at_25_°C_eV": {"CCSD(T)": 0.2, "ωB97M-V": -0.15, "ωB97M(2)": 0.78}}}, "doses": [{"dose": "Ru(C6H6)(chd)", "sum": "Ru(C6H6)(chd)(g) + Al* → RuAl(s) + 2 C6H6(g) + H2(g)", "steps": [{"step": "Ru(C6H6)(chd)(g) → Ru(C6H6)(chd)*", "rev-vdW-DF2": [-1.12, 0.0, 3.7, 3.7, 3.6], "r²SCAN+rVV10": [-1.27, 0.0, 3.7, 3.7, 3.6], "optB88-vdW": [-1.08, 0.0, 3.7, 3.7, 3.6], "RPBE": [0.39, 0.39, -5.3, -4.4, -3.7]}, {"step": "Ru(C6H6)(chd)* → Ru(cyclo[CCHCHCHCHCH])(chd)* + H*", "rev-vdW-DF2": [-2.45, 0.26, 11.3, 11.4, 11.6], "r²SCAN+rVV10": [-2.77, 0.2, 12.0, 12.0, 12.1], "optB88-vdW": [-2.34, 0.26, 11.3, 11.5, 11.6], "RPBE": [-1.54, 0.43, 9.5, 10.0, 10.3], "bonds_at_the_saddle": "C–H 1.53 Å", "log10_prefactor": 13.8}, {"step": "Ru(cyclo[CCHCHCHCHCH])(chd)* → Ru(chd)* + cyclo[CCHCHCHCHCH]*", "rev-vdW-DF2": [0.4, -0.8, 1.6, 3.3], "r²SCAN+rVV10": [0.39, 1.37, -1.5, 1.0, 2.8], "optB88-vdW": [0.45, 1.29, -0.7, 1.7, 3.4], "RPBE": [0.32, 1.21, 0.2, 2.4, 4.0], "bonds_at_the_saddle": "Ru–C 3.21 Å", "log10_prefactor": 13.1}, {"step": "Ru(chd)* → Ru(cyclo[CH2CHCHCHCHCH])* + H*", "rev-vdW-DF2": [-0.61, 9.7, 10.3, 10.7], "r²SCAN+rVV10": [-0.76, 0.4, 9.8, 10.4, 10.7], "optB88-vdW": [-0.44, 0.5, 8.8, 9.5, 10.1], "RPBE": [-0.02, 0.42, 9.6, 10.2, 10.6], "bonds_at_the_saddle": "C–H 1.48 Å", "log10_prefactor": 13.9}, {"step": "Ru(cyclo[CH2CHCHCHCHCH])* → Ru* + cyclo[CH2CHCHCHCHCH]*", "note": "Its top is the highest of several saddles. In DFT further bonds parted beyond its top.", "rev-vdW-DF2": [0.38, 1.27, 0.8, 3.0, 4.5], "r²SCAN+rVV10": [0.4, 2.7, 4.3], "optB88-vdW": [0.38, 0.5, 2.7, 4.3], "RPBE": [1.34, 0.0, 2.3, 4.0], "bonds_at_the_saddle": "Ru–C 2.59 Å", "log10_prefactor": 14.1}, {"step": "cyclo[CH2CHCHCHCHCH]* → C6H6* + H*", "rev-vdW-DF2": [-0.47, 0.63, 8.2, 9.1, 9.8], "r²SCAN+rVV10": [-0.67, 0.65, 8.0, 8.9, 9.6], "optB88-vdW": [-0.39, 0.67, 7.7, 8.7, 9.4], "RPBE": [-0.36, 0.72, 7.2, 8.3, 9.1], "bonds_at_the_saddle": "C–H 1.56 Å", "log10_prefactor": 14.6}, {"step": "cyclo[CCHCHCHCHCH]* + H* → C6H6*", "rev-vdW-DF2": [-0.11, 0.54, 7.5, 8.5, 9.2], "r²SCAN+rVV10": [-0.06, 0.65, 6.4, 7.6, 8.4], "optB88-vdW": [-0.19, 0.55, 7.4, 8.5, 9.2], "RPBE": [-0.29, 0.56, 7.3, 8.4, 9.1], "bonds_at_the_saddle": "C–H 1.68 Å", "log10_prefactor": 13.3}, {"step": "C6H6* → C6H6(g)", "times": "2", "rev-vdW-DF2": [1.59, 1.59, 0.5, 3.4, 5.4], "r²SCAN+rVV10": [1.92, 1.92, -3.0, 0.5, 3.0], "optB88-vdW": [1.35, 1.35, 3.1, 5.5, 7.2], "RPBE": [0.09, 0.09, 13.0, 13.1, 13.1], "log10_prefactor": 17.4}, {"step": "2 H* → H2*", "rev-vdW-DF2": [0.52, 0.54, 7.8, 8.9, 9.7], "r²SCAN+rVV10": [0.66, 0.67, 6.3, 7.7, 8.7], "optB88-vdW": [0.5, 0.53, 8.0, 9.1, 9.9], "RPBE": [0.49, 0.51, 8.1, 9.2, 10.0], "bonds_at_the_saddle": "H–H 1.18 Å", "log10_prefactor": 13.7}, {"step": "H2* → H2(g)", "rev-vdW-DF2": [0.78, 0.78, 6.4, 7.8, 8.7], "r²SCAN+rVV10": [0.94, 0.94, 4.7, 6.4, 7.5], "optB88-vdW": [0.69, 0.69, 7.4, 8.6, 9.4], "RPBE": [0.56, 0.56, 8.7, 9.7, 10.4], "log10_prefactor": 14.7}, {"step": "Ru* → Ru(s)", "reaction_energy_eV": {"rev-vdW-DF2": -1.53, "r²SCAN+rVV10": -1.58, "optB88-vdW": -1.46, "RPBE": -1.42}}, {"step": "Ru(s) + Al* → RuAl(s)", "reaction_energy_eV": {"rev-vdW-DF2": -0.38, "r²SCAN+rVV10": -0.54, "optB88-vdW": -0.37, "RPBE": -0.63}}]}, {"dose": "Al(C2H5)3", "sum": "Al(C2H5)3(g) → Al* + 3 C2H4(g) + 3/2 H2(g)", "steps": [{"step": "Al(C2H5)3(g) → Al(C2H5)3*", "rev-vdW-DF2": [-2.38, 0.0, 4.9, 4.8, 4.8], "r²SCAN+rVV10": [-2.76, 0.0, 4.9, 4.8, 4.8], "optB88-vdW": [-2.31, 0.0, 4.9, 4.8, 4.8], "RPBE": [-0.56, 0.0, 4.1, 3.1, 2.5]}, {"step": "Al(C2H5)3* → Al(C2H5)2* + C2H5*", "rev-vdW-DF2": [-0.31, 9.7, 10.3, 10.8], "r²SCAN+rVV10": [-0.38, 9.7, 10.4, 10.8], "optB88-vdW": [-0.17, 9.0, 9.8, 10.3], "RPBE": [-0.45, 0.31, 10.0, 10.6, 11.0], "bonds_at_the_saddle": "Al–C 3.20 Å", "log10_prefactor": 13.3}, {"step": "Al(C2H5)2* → Al(C2H5)* + C2H5*", "rev-vdW-DF2": [-0.35, 0.0, 12.4, 12.4, 12.4], "r²SCAN+rVV10": [-0.44, 0.02, 12.2, 12.2, 12.2], "optB88-vdW": [-0.21, 0.01, 12.3, 12.3, 12.3], "RPBE": [-0.24, 0.03, 12.0, 12.1, 12.1], "bonds_at_the_saddle": "Al–C 2.37 Å", "log10_prefactor": 12.4}, {"step": "Al(C2H5)* → Al* + C2H5*", "rev-vdW-DF2": [0.12, 0.83, 3.6, 5.1, 6.1], "r²SCAN+rVV10": [0.06, 0.91, 2.7, 4.3, 5.5], "optB88-vdW": [0.29, 0.9, 2.9, 4.5, 5.6], "RPBE": [0.71, 1.23, -0.7, 1.5, 3.1], "bonds_at_the_saddle": "Al–C 2.47 Å", "log10_prefactor": 12.4}, {"step": "C2H5* → C2H4* + H*", "times": "3", "rev-vdW-DF2": [-0.46, 0.1, 12.8, 12.9, 12.9], "r²SCAN+rVV10": [-0.48, 0.11, 12.7, 12.8, 12.9], "optB88-vdW": [-0.45, 0.13, 12.5, 12.6, 12.7], "RPBE": [-0.42, 0.11, 12.6, 12.7, 12.8], "bonds_at_the_saddle": "C–H 1.51 Å", "log10_prefactor": 13.8}, {"step": "C2H4* → C2H4(g)", "times": "3", "rev-vdW-DF2": [1.37, 1.37, 2.3, 4.8, 6.5], "r²SCAN+rVV10": [1.56, 1.56, 0.3, 3.1, 5.1], "optB88-vdW": [1.26, 1.26, 3.5, 5.8, 7.3], "RPBE": [0.63, 0.63, 10.2, 11.3, 12.0], "log10_prefactor": 16.8}, {"step": "2 H* → H2*", "times": "3/2", "values": "as above"}, {"step": "H2* → H2(g)", "times": "3/2", "values": "as above"}]}]}, "competing_reactions": {"fastest_steps_of_each_reactant_and_ligand": {"Ru(C6H6)(chd)*": [{"step": "Ru(C6H6)(chd)* → Ru(cyclo[CCHCHCHCHCH])(chd)* + H*", "values": "as above"}, {"step": "Ru(C6H6)(chd)* → Ru(cyclo[CH2CHCHCHCHCH])(C6H6)* + H*", "rev-vdW-DF2": [-1.98, 0.62, 7.5, 8.4, 9.0], "r²SCAN+rVV10": [-2.37, 0.54, 8.3, 9.0, 9.6], "optB88-vdW": [-1.71, 0.59, 7.8, 8.6, 9.2], "RPBE": [-0.72, 0.54, 8.3, 9.0, 9.6], "bonds_at_the_saddle": "C–H 1.65 Å", "log10_prefactor": 13.8}, {"step": "Ru(C6H6)(chd)* → Ru(C6H6)(chd)(g)", "rev-vdW-DF2": [1.12, 1.12, 5.9, 7.9, 9.2], "r²SCAN+rVV10": [1.27, 1.27, 4.3, 6.5, 8.1], "optB88-vdW": [1.08, 1.08, 6.3, 8.1, 9.5], "RPBE": [-0.39, 0.0, 13.0, 13.1, 13.1], "log10_prefactor": 17.7}], "Al(C2H5)3*": [{"step": "Al(C2H5)3* → Al(C2H5)2* + C2H5*", "values": "as above"}, {"step": "Al(C2H5)3* → Al(C2H5)3(g)", "rev-vdW-DF2": [2.38, 2.38, -5.6, -1.2, 1.9], "r²SCAN+rVV10": [2.76, 2.76, -9.7, -4.6, -1.0], "optB88-vdW": [2.31, 2.31, -4.9, -0.6, 2.4], "RPBE": [0.56, 0.56, 13.0, 13.1, 13.1], "log10_prefactor": 19.7}], "chd*": [{"step": "chd* → cyclo[CH2CHCHCHCHCH]* + H*", "rev-vdW-DF2": [-0.49, 0.17, 11.7, 11.9, 12.0], "r²SCAN+rVV10": [-0.67, 0.0, 13.0, 13.1, 13.1], "optB88-vdW": [-0.38, 0.29, 10.4, 10.8, 11.0], "RPBE": [0.29, 10.4, 10.7, 11.0], "bonds_at_the_saddle": "C–H 1.46 Å", "log10_prefactor": 13.3}, {"step": "chd* → chd(g)", "rev-vdW-DF2": [2.12, 2.12, -4.4, -0.5, 2.1], "r²SCAN+rVV10": [2.31, 2.31, -6.4, -2.2, 0.7], "optB88-vdW": [2.0, 2.0, -3.1, 0.5, 3.0], "RPBE": [0.72, 0.72, 10.6, 11.8, 12.7], "log10_prefactor": 18.1}], "C6H6*": [{"step": "C6H6* → cyclo[CCHCHCHCHCH]* + H*", "rev-vdW-DF2": [0.11, 0.65, 8.1, 9.0, 9.6], "r²SCAN+rVV10": [0.06, 0.71, 7.5, 8.5, 9.2], "optB88-vdW": [0.19, 0.74, 7.2, 8.2, 9.0], "RPBE": [0.29, 0.85, 5.9, 7.2, 8.1], "bonds_at_the_saddle": "C–H 1.68 Å", "log10_prefactor": 14.7}, {"step": "C6H6* → C6H6(g)", "values": "as above"}], "C2H5*": [{"step": "C2H5* → C2H4* + H*", "values": "as above"}, {"step": "C2H5* → CH3CH* + H*", "rev-vdW-DF2": [-0.31, 0.21, 11.8, 12.0, 12.2], "r²SCAN+rVV10": [-0.4, 0.21, 11.8, 12.0, 12.2], "optB88-vdW": [-0.27, 0.25, 11.4, 11.7, 11.9], "RPBE": [-0.25, 0.25, 11.3, 11.6, 11.8], "bonds_at_the_saddle": "C–H 1.57 Å", "log10_prefactor": 13.8}, {"step": "C2H5* → CH2* + CH3*", "rev-vdW-DF2": [0.11, 1.11, 2.1, 4.2, 5.6], "r²SCAN+rVV10": [0.05, 1.22, 1.0, 3.2, 4.8], "optB88-vdW": [0.12, 1.07, 2.5, 4.5, 5.9], "RPBE": [0.18, 1.11, 2.2, 4.2, 5.6], "bonds_at_the_saddle": "C–C 2.05 Å", "log10_prefactor": 13.9}]}, "the_precursor_alone": {"about": "One dose and purge of the precursor on the clean face at 400 °C, in rev-vdW-DF2's simulation.", "gases_given_off_less_taken_up_per_nm2": {"H2(g)": 8.2, "Ru(C6H6)(chd)(g)": -2.6, "C6H6(g)": 2.2}, "left_on_each_nm2": {"CCHCHCC*": 3.5, "C*": 0.52, "Al*": 0.15}, "one_of_its_routes": "Ru(C6H6)(chd)(g) → Ru(s) + C6H6(g) + 6/5 CCHCHCC* + 14/5 H2(g)", "steps": [{"step": "Ru(C6H6)(chd)(g) → Ru(C6H6)(chd)*", "values": "as above"}, {"step": "Ru(C6H6)(chd)* → Ru(cyclo[CCHCHCHCHCH])(chd)* + H*", "values": "as above"}, {"step": "Ru(cyclo[CCHCHCHCHCH])(chd)* → Ru(chd)* + cyclo[CCHCHCHCHCH]*", "values": "as above"}, {"step": "Ru(chd)* → Ru(cyclo[CH2CHCHCHCHCH])* + H*", "values": "as above"}, {"step": "Ru(cyclo[CH2CHCHCHCHCH])* → Ru* + cyclo[CH2CHCHCHCHCH]*", "values": "as above"}, {"step": "cyclo[CH2CHCHCHCHCH]* → C6H6* + H*", "values": "as above"}, {"step": "C6H6* → C6H6(g)", "values": "as above"}, {"step": "cyclo[CCHCHCHCHCH]* → CHCHCHCHCHC*", "rev-vdW-DF2": [-0.06, 0.58, 7.5, 8.5, 9.2], "r²SCAN+rVV10": [-0.21, 0.48, 8.6, 9.4, 10.0], "optB88-vdW": [-0.02, 0.6, 7.2, 8.3, 9.0], "RPBE": [-0.17, 0.57, 7.6, 8.6, 9.3], "bonds_at_the_saddle": "C–C 2.13 Å", "log10_prefactor": 13.6}, {"step": "CHCHCHCHCHC* → CCHCHCHCHC* + H*", "rev-vdW-DF2": [-0.31, 0.43, 10.3, 10.9, 11.3], "r²SCAN+rVV10": [-0.45, 0.38, 10.9, 11.4, 11.8], "optB88-vdW": [-0.24, 0.51, 9.5, 10.3, 10.8], "RPBE": [-0.28, 0.45, 10.1, 10.7, 11.2], "bonds_at_the_saddle": "C–H 1.46 Å", "log10_prefactor": 14.7}, {"step": "CCHCHCHCHC* → CCHCHCCHC* + H*", "rev-vdW-DF2": [0.08, 0.74, 6.7, 7.9, 8.7], "r²SCAN+rVV10": [0.05, 0.84, 5.6, 7.0, 7.9], "optB88-vdW": [0.08, 0.69, 7.2, 8.3, 9.1], "RPBE": [0.22, 0.84, 5.6, 7.0, 7.9], "bonds_at_the_saddle": "C–H 1.59 Å", "log10_prefactor": 14.4}, {"step": "CCHCHCCHC* → CCHCHC* + CHC*", "rev-vdW-DF2": [-0.06, 1.15, 1.8, 3.9, 5.4], "r²SCAN+rVV10": [-0.1, 1.24, 0.9, 3.1, 4.7], "optB88-vdW": [-0.1, 1.12, 2.2, 4.2, 5.6], "RPBE": [-0.12, 1.07, 2.7, 4.6, 5.9], "bonds_at_the_saddle": "C–C 1.95 Å", "log10_prefactor": 14.0}, {"step": "CHC* → C2* + H*", "times": "3/5", "rev-vdW-DF2": [0.3, 1.2, 2.0, 4.0, 5.5], "r²SCAN+rVV10": [0.21, 1.2, 2.0, 4.0, 5.5], "optB88-vdW": [0.31, 1.24, 1.6, 3.7, 5.2], "RPBE": [0.38, 1.21, 2.0, 4.0, 5.5], "bonds_at_the_saddle": "C–H 1.50 Å", "log10_prefactor": 14.6}, {"step": "2 CHC* → CCHCHC*", "times": "1/5", "rev-vdW-DF2": [-0.33, 0.8, 4.9, 6.4, 7.4], "r²SCAN+rVV10": [-0.19, 0.92, 3.7, 5.3, 6.5], "optB88-vdW": [-0.37, 0.85, 4.4, 6.0, 7.1], "RPBE": [-0.55, 0.66, 6.4, 7.6, 8.4], "bonds_at_the_saddle": "C–C 2.16 Å", "log10_prefactor": 13.4}, {"step": "C2* → 2 C*", "times": "3/5", "rev-vdW-DF2": [-0.73, 1.11, 1.5, 3.5, 4.9], "r²SCAN+rVV10": [-0.88, 1.13, 3.4, 4.8], "optB88-vdW": [-0.63, 1.2, 0.5, 2.7, 4.2], "RPBE": [-0.8, 1.32, -0.7, 1.7, 3.4], "bonds_at_the_saddle": "C–C 1.94 Å", "log10_prefactor": 13.3}, {"step": "CCHCHC* + C* → CCHCHCC*", "times": "6/5", "rev-vdW-DF2": [0.14, 1.36, -2.0, 0.5, 2.3], "r²SCAN+rVV10": [0.25, 1.35, -1.9, 0.6, 2.4], "optB88-vdW": [0.09, 1.4, -2.5, 0.1, 2.0], "RPBE": [0.17, 1.45, -3.0, -0.3, 1.6], "bonds_at_the_saddle": "C–C 2.06 Å", "log10_prefactor": 12.5}, {"step": "2 H* → H2*, with no saddle by assumption", "times": "14/5", "note": "Many starts of H2* fell apart as they relaxed on the learned potential PET-MAD, so the simulation lets it split and rejoin with no saddle, beside any path that has one. DFT didn't test that.", "reaction_energy_eV": {"rev-vdW-DF2": 0.52, "r²SCAN+rVV10": 0.66, "optB88-vdW": 0.5, "RPBE": 0.49}}, {"step": "H2* → H2(g)", "times": "14/5", "values": "as above"}, {"step": "Ru* → Ru(s)", "values": "as above"}]}, "by_thermodynamics": {"about": "Each reactant's most favourable overall reaction by itself or with the film, whatever its rate, among the calculated solids and this network's gases, by rev-vdW-DF2's free energy at 300 °C.", "Ru(C6H6)(chd)": {"reaction": "Ru(C6H6)(chd)(g) → Ru(s) + 17/2 C(s) + 7/2 CH4(g)", "electronic energy, and free energy at 200, 300 and 400 °C with each gas at 1 bar, in eV": {"rev-vdW-DF2": [-5.39, -7.0, -7.3, -7.58], "r²SCAN+rVV10": [-5.57, -7.17, -7.47, -7.75], "optB88-vdW": [-5.54, -7.15, -7.45, -7.73], "RPBE": [-4.44, -6.05, -6.35, -6.63]}, "agreement": "The functionals agree on the sign at 300 °C, where they differ by up to 1.12 eV, or 16% of its mean size."}, "Al(C2H5)3": {"reaction": "2 RuAl(s) + Al(C2H5)3(g) → Ru2Al3(s) + 9/4 C(s) + 15/4 CH4(g)", "electronic energy, and free energy at 200, 300 and 400 °C with each gas at 1 bar, in eV": {"rev-vdW-DF2": [-3.03, -4.48, -4.75, -5.01], "r²SCAN+rVV10": [-3.25, -4.7, -4.97, -5.23], "optB88-vdW": [-2.88, -4.33, -4.6, -4.86], "RPBE": [-2.92, -4.37, -4.64, -4.9]}, "agreement": "The functionals agree on the sign at 300 °C, where they differ by up to 0.37 eV, or 8% of its mean size."}}, "decomposition_in_the_gas": {"method": "Single points in Gaussian bases in our DFT code, on PBE0-D3(BJ) structures, for the single steps that a search with the learned potential OrbMol-v2 found likeliest. Saddles have transition-state theory's rates, and bonds that break without one a ceiling, from rejoining at every collision. The rates are for 10 Pa of the vapour in 100 Pa of N2, and are forward ones alone, so less is lost where the products rejoin. Surfaces, chains and routes of several steps aren't counted, and can be far faster. Against 5 measured rates of silanes' and aluminium alkyls' eliminations at high pressure, the rates were off by a mean factor of 18.1 in ωB97M-V, 19.8 in PBE0-D3(BJ) and 86.0 in r²SCAN-D4. As free-energy barriers, in ωB97M-V, 8 differences between them of over 0.2 eV (0.68 on average) were 29% off, and 100% had the right sign. So ωB97M-V missed our pass mark (tenfold, with differences under 50% off and 85% right in sign). No transition metal's rate was checked, nor the slowing at low pressure. These rates aren't in the simulation.", "Ru(C6H6)(chd)": {"fastest_at_400_°C": "Ru(C6H6)(chd) → Ru(chd) + C6H6", "doubts": ["A cyclic diene can pass its hydrogens to the metal and on to another ligand, or lose them as H2, in several steps, which the total lacks.", "Some of these results are doubtful; see the notes after them."], "log10 of a ceiling on the calculated channels' forward rate per second at 200, 300 and 400 °C": {"ωB97M-V": [-14.0, -8.3, -4.3], "PBE0-D3(BJ)": [-14.0, -8.3, -4.3], "r²SCAN-D4": [-15.0, -9.1, -5.0], "ωB97M(2)": [-20.2, -13.4, -8.6], "CCSD(T)": [-17.6, -11.3, -6.8]}, "notes_on_the_results": {"doubts": ["ωB97M-V's energy of Ru(C6H6)(chd) → Ru(chd) + C6H6 is 33 kJ/mol below CCSD(T)'s 338 (both electronic), so the main value is unsure.", "The energy of Ru(C6H6)(chd) → Ru(chd) + C6H6 by ωB97M(2) lies 47 kJ/mol outside the other functionals' 305 to 314 (all electronic). Either side may be wrong."]}}, "Al(C2H5)3": {"fastest_at_400_°C": "Al(C2H5)3 → AlH(C2H5)2 + C2H4", "log10 of the calculated channels' forward rate per second at 200, 300 and 400 °C": {"ωB97M-V": [-1.5, 1.0, 2.8], "PBE0-D3(BJ)": [-0.8, 1.6, 3.3], "r²SCAN-D4": [0.5, 2.6, 4.2], "ωB97M(2)": [-2.0, 0.6, 2.4], "CCSD(T)": [-1.8, 0.8, 2.6]}}}}, "simulated_growth": {"about": "Simulated every 25 °C. Growth is the metal's atoms a nm² in the last cycle, and counts from 0.15. It's unlimited, as in chemical vapour deposition, if it's over 30 or if a dose of the precursor by itself still deposits over a quarter as much after 200 to 1,900 s of it, on the shared steps, which lack any traps or routes that this cycle's add. That deposit may then still be changing, by tenfold or more. What one reactant deposits otherwise is named at about that share, and etching is a net loss of the metal. Such rates assume an endless supply of gas. Self-limited growth needn't be saturated, since the cycle may clear the residues that stop a reactant by itself. A window is where growth is self-limited, the metal's share of the deposit is within 9 at.% of the film's, the precursor doesn't go on depositing with its residues, and no foreign solid is named. One is named only if it's favoured at the end of every dose (in unlimited growth, of the precursor's), among the elements and the incomplete set of compounds, nearly all binary, that were calculated. The face also has to hold over one atom a nm² of each of its foreign elements, even if only in whole ligands, so a solid may be favoured within a window too. Of several, the one that gains most for each of its atoms is named, though another may be more stable. All four functionals put every checked deposition from a halide, a carbonyl or RuO4 too far uphill, by about half of its enthalpy's mean size, so a lack of growth, or etching, may be false even where they agree.", "doubt": "The precursor's carbon has no sink in the model's main runs, so any that stays shuts the face, and limits the growth by assumption. A lack of deposition by the precursor alone, or a window's upper end, is therefore no sign that it's stable. In the other limit, if its carbon can also become graphite with no barrier, which may be too easy, the precursor alone first goes on depositing at 250 °C in rev-vdW-DF2. Only bare C atoms and chains become graphite, so any other fragments can jam the face, and delay that by over 100 K.", "rev-vdW-DF2": {"outcomes": {"50 to 650 °C": "no growth of RuAl, with solid C favoured"}, "°C": [100, 150, 200, 250, 300, 350, 400], "Ru in a cycle": [0, 0, 0, 0, 0, 0, 0], "Al in a cycle": [0, 0, 0, 0, 0, 0, 0], "Ru from the precursor alone, with no sink for its carbon": [0, 0.02, 0, 0, 0, 0, 0], "Ru from the precursor alone, if its residues can form solids, and its carbon graphite, with no barrier": [0, 0.02, 0, 3.4, 20, 670, 4600], "still_changing_in_the_last_cycle": "50 °C", "C left in broken ligands by its first dose": [9.6, 9.6, 15, 20, 20, 20, 18], "at_400_°C_where_the_cycles_give_no_growth": {"left_on_each_nm2": {"Al(C2H5)*": 4.4, "CCHCHCHC*": 3.2, "CCHCHCC*": 0.73, "CCHCHC*": 0.71}, "most_limiting_step": "None was confirmed. Making Al(C2H5)* + H* → Al* + C2H6* ten times faster both ways raises the growth a few cycles later from 4.5e-06 to 2.6e-05, the most of 6 tried that pile up no residue, but that gain fades. Over the last 20 of 200 more cycles the mean growth is 1.5e-06 with that haste, and 1.5e-06 without. No other step was followed so long."}}, "r²SCAN+rVV10": {"outcomes": {"50 to 100 °C": "no growth of RuAl, with solid Al4C3 favoured", "125 °C": "no growth of RuAl, with solid C favoured", "150 to 175 °C": "no growth of RuAl, with solid Al4C3 favoured", "200 to 650 °C": "no growth of RuAl, with solid C favoured"}, "°C": [100, 150, 200, 250, 300, 350, 400], "Ru in a cycle": [0, 0, 0, 0, 0, 0, 0], "Al in a cycle": [0.015, 0, 0, 0, 0, 0, 0], "Ru from the precursor alone, with no sink for its carbon": [0, 0.0062, 0.015, 0, 0, 0, 0], "Ru from the precursor alone, if its residues can form solids, and its carbon graphite, with no barrier": [0, 0.0062, 0.3, 2.5, 4.2, 220, 1700], "still_changing_in_the_last_cycle": "50 and 100 °C", "C left in broken ligands by its first dose": [9.6, 9.6, 11, 18, 20, 20, 20], "at_400_°C_where_the_cycles_give_no_growth": {"left_on_each_nm2": {"CCHCHC*": 2.9, "Al(C2H5)*": 2.5, "CCHCHCHC*": 1.2, "Al(C2H5)2*": 0.82}, "most_limiting_step": "None was confirmed. Making Al(C2H5)* + H* → Al* + C2H6* ten times faster both ways raises the growth a few cycles later from 4.5e-07 to 3e-06, the most of 19 tried that pile up no residue, but that gain fades. Over the last 20 of 200 more cycles the mean growth is 6.4e-07 with that haste, and 6e-07 without. No other step was followed so long."}}, "optB88-vdW": {"outcomes": {"50 to 650 °C": "no growth of RuAl, with solid C favoured"}, "°C": [100, 150, 200, 250, 300, 350, 400], "Ru in a cycle": [0, 0, 0, 0, 0, 0, 0], "Al in a cycle": [0.11, 0, 0, 0, 0, 0, 0], "Ru from the precursor alone, with no sink for its carbon": [0, 0.02, 0, 0, 0, 0, 0], "Ru from the precursor alone, if its residues can form solids, and its carbon graphite, with no barrier": [0, 0.02, 0, 0, 4.4, 140, 2000], "still_changing_in_the_last_cycle": "50 and 125 °C", "C left in broken ligands by its first dose": [9.6, 9.6, 14, 20, 21, 21, 18], "at_400_°C_where_the_cycles_give_no_growth": {"left_on_each_nm2": {"Al(C2H5)*": 4.5, "CCHCHCHC*": 2.8, "Al*": 2.4, "CCHCHCC*": 1.1}, "most_limiting_step": "None was confirmed. Making Al(C2H5)* + H* → Al* + C2H6* ten times faster both ways raises the growth a few cycles later from 1.8e-07 to 1.4e-06, the most of 20 tried that pile up no residue, but that gain fades. Over the last 20 of 200 more cycles the mean growth is 2.1e-07 with that haste, and 9.7e-08 without. No other step was followed so long."}}, "RPBE": {"outcomes": {"50 to 100 °C": "no growth of RuAl", "125 to 450 °C": "no growth of RuAl, with solid C favoured", "475 to 500 °C": "no growth of RuAl, with solid C favoured; the co-reactant by itself, from the clean face, goes on depositing its own metal", "525 to 650 °C": "the cycles deposit an excess of the co-reactant's metal, with solid C favoured; the co-reactant by itself, from the clean face, goes on depositing its own metal"}, "°C": [100, 150, 200, 250, 300, 350, 400], "Ru in a cycle": [0, 0, 0, 0, 0, 0, 0], "Al in a cycle": [0, 0, 0, 0.021, 0.019, 0.035, 0.052], "Ru from the precursor alone, with no sink for its carbon": [0, 0, 0, 0, 0, 0, 0], "Ru from the precursor alone, if its residues can form solids, and its carbon graphite, with no barrier": [0, 0, 0, 0, 0, 0, 0], "still_changing_in_the_last_cycle": "350 to 400 °C", "C left in broken ligands by its first dose": [0, 0, 0, 0, 0, 0, 0], "at_400_°C_where_the_cycles_give_no_growth": {"left_on_each_nm2": {"Al*": 14, "Al(C2H5)*": 4.6, "CCHCHCC*": 2.4, "C*": 1.5}}}, "rev-vdW-DF2, if every adsorbate crowds every other": {"50 to 650 °C": "no growth of RuAl, with solid C favoured"}}, "one_simulated_cycle": {"about": "Cycle 100 of rev-vdW-DF2's simulation at 400 °C, on each nm². Only the largest amounts are given.", "doses": [{"dose": "Ru(C6H6)(chd)", "gases_given_off_less_taken_up": {}, "left_after_its_purge": {"Al(C2H5)*": 4.4, "CCHCHCHC*": 3.2, "CCHCHCC*": 0.72, "CCHCHC*": 0.71, "CCHCHCCHC*": 0.059}, "change_in_solids": {}}, {"dose": "Al(C2H5)3", "gases_given_off_less_taken_up": {}, "left_after_its_purge": {"Al(C2H5)*": 4.4, "CCHCHCHC*": 3.2, "CCHCHCC*": 0.73, "CCHCHC*": 0.71, "CCHCHCCHC*": 0.059}, "change_in_solids": {}}]}, "simulated_window_up_to_400_°C": {"rev-vdW-DF2": "none", "r²SCAN+rVV10": "none", "optB88-vdW": "none", "RPBE": "none", "agreement": "No functional has one.", "rev-vdW-DF2, if every adsorbate crowds every other": "none"}}